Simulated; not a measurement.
{"formula": "TaNbO4", "space_group": "C2/m", "property": "refractive index and optical absorption", "method": {"name": "r²SCAN by independent particles, moved to HSE06's gap, without excitons, local fields, phonons or spin–orbit coupling", "program": "our DFT code", "known_error": "In our tests on 54 crystals with direct gaps over 1.2 eV, it missed the refractive index measured below the gap by 3% on average, while Abbe numbers were about a quarter too high, and absorption near the edge was often only half the measured."}, "notes": ["Coordinates of k are in the reciprocal axes of the conventional cell."], "caution": "Some of these results are doubtful; see the notes after them.", "structure": {"cell": {"a": 13.19, "b": 3.872, "c": 6.874, "beta": 112.17}, "sites": [["Ta", "4i", 0.1939, 0, 0.267], ["Nb", "4i", 0.088, 0, 0.6561], ["O", "4i", 0.0657, 0, 0.3334], ["O", "4i", 0.1378, 0, 0.9872], ["O", "4i", 0.2678, 0, 0.6558], ["O", "4i", 0.359, 0, 0.3294]], "relaxed_in": "r²SCAN", "starting_structure": "a calculated one from the Open Quantum Materials Database"}, "values": {"refractive_index_at_long_wavelengths": 2.87, "electronic_permittivity": 8.24, "refractive_index_at_589_nm": 2.62, "refractive_index_at_589_nm_by_polarisation": {"along b": 1.99, "at 14° from a": 2.1, "at 36° from c": 3.51}, "birefringence_at_long_wavelengths": 0.465, "birefringence_at_589_nm": 1.519, "abbe_number": null, "onset_of_direct_absorption_at_1_per_μm_eV": 1.15, "onset_above_band_gap_eV": 0.31, "onset_of_direct_absorption_at_10_per_μm_eV": 1.36, "direct_absorption_at_589_nm_per_μm": 9.5, "efficiency_of_an_ideal_solar_cell_0.5_μm_thick_by_direct_absorption_percent": 21.4}, "ground_state": {"method": "r²SCAN", "program": "our DFT code", "energy_above_hull_meV_per_atom": 58, "magnetic_order": "none"}, "notes_on_the_results": {"notes": ["Every transition is moved up by 0.52 eV, which makes the least direct gap 1.15 eV, as in HSE06. The band gap in HSE06 is 0.84 eV, and without phonons nothing is absorbed between the two.", "The transition across r²SCAN's least direct gap, at the zone-boundary point k = (1, 0, 0), is weak: its Kane energy 2|p|²/m is 0.11 eV, as a mean over polarisations. No transition at that point up to 3.0 eV higher has a mean Kane energy of 1 eV.", "Some polarisation reaches 1 per μm at 1.15 eV, and at 1.27 eV all of them do, a spread of 0.12 eV. The first polarisation lies perpendicular to the bc plane and the last at 8° from c, 83° apart.", "Up to 8 eV, the mean ε₂, smoothed, has 5 peaks, of which the lowest in energy and the most prominent are 6.3 at 1.7 eV, 5.1 at 2.4 eV, 6.5 at 3.3 eV and 5.6 at 7.6 eV.", "Light of 589 nm lies above the direct gap, so the index there is the real part of a complex one, which we haven't tested and which can change fast with the wavelength. The mean index rises by 0.2586 from 656 to 486 nm, for an Abbe number of 6.3, which doesn't count, since the crystal absorbs at or near those wavelengths.", "Sunlight (AM1.5G) offers 52.5 mA/cm² above the band gap of 0.84 eV, of which a film 500 nm thick on a mirror, with no reflection at its front, absorbs 42.4 by direct transitions. With only the radiative loss of a perfect absorber with that gap, a film's efficiency would be 21.4%.", "The onsets share the error of HSE06's gap. In our tests on 27 semiconductors to which it gave under 1 eV, HSE06 missed the measured gap by 0.2 eV on average.", "The remaining notes are on the crystal's structure and ground state.", "Only estimates put some other structures of this formula higher, so one may still be lower. They rest partly on stored DFT results in our DFT code's r²SCAN+rVV10 and VASP's r²SCAN, shifted by a fit to the scale of our DFT code's r²SCAN, and partly on a structure that a learned potential relaxed, and DFT didn't.", "In r²SCAN, a gap as narrow as this crystal's is often half the real one, or less."]}, "run_times": {"this_property": ["Our DFT code, HSE06 single point with band energies (12 atoms, 108 k-points, bands at 5 k-points): 29 s on 16 vCPUs (Intel Xeon).", "Our DFT code, HSE06 single point (12 atoms, 108 k-points): 87 s on 16 vCPUs (Intel Xeon).", "Our DFT code, r²SCAN single point with independent-particle optics, 2 runs (12 atoms, 200 k-points): 30 s (1 k-point for the optics, 36 empty bands) and 12 min (56 empty bands) on 4 vCPUs (AMD EPYC).", "Together these used 82 vCPU-minutes."]}}